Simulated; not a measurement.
{"formula": "BaCaSi", "space_group": "Pnma", "property": "orbital make-up of the electronic states", "method": {"name": "r²SCAN, with Löwdin's projections of the states", "program": "our DFT code", "known_error": "In our tests on 61 crystals, our DFT code and VASP agreed within 0.05 eV on a centre and 1 point on a share nine times in ten, but another choice of orbitals often changes a share by 10 to 60% of itself, and typically moves a centre by 0.1 eV, or by 0.3 for an early metal's d and 0.7 for a metal's p."}, "notes": ["Our DFT code projects the states on free atoms' orbitals, made orthogonal by Löwdin's method, and our own script averages over energy, so counts and shares are approximate.", "A shell's centre is the mean energy of the middle 80% of its filled states, over all its element's atoms, and its marks are the means around their 10% and 90% points. Its count includes its share of the bonds, so a formally empty shell has one too.", "Energies are from the valence-band top, and states are counted down to −17 eV. A shell may have gaps between its marks, so its centre is a mean and needn't be a level. Weight in a distant band can pull a mark far out, and the centre too.", "The shares of the highest filled and the lowest empty state are means over any states that are degenerate with them. Those within 0.3 eV can differ, since a flatter band nearby can outweigh that state.", "The rest of the states lies in shells that aren't named, such as most elements' outer s, or in no orbital, as between the atoms. Most metals' empty p shells aren't projected on, so their neighbours' counts and shares take in part of that weight.", "The empty d shells of Ba and Ca are projected on for the shares, and not for the counts.", "The d shells of Ba and Ca are wide enough to take in part of the neighbours' states, so their weight in the filled states can be too high.", "These states are calculated without spin–orbit coupling, which would split Ba 5p."], "caution": "The crystal's structure or ground state is in some doubt; see the notes after the results.", "structure": {"cell": {"a": 8.569, "b": 5.076, "c": 9.125}, "sites": [["Ba", "4c", 0.0273, 0.25, 0.1768], ["Ca", "4c", 0.1418, 0.25, 0.5754], ["Si", "4c", 0.2825, 0.25, 0.8927]], "relaxed_in": "r²SCAN", "starting_structure": "a calculated one from the Materials Project"}, "values": {"filled_shells": {"Ba 5p": {"electrons_per_atom": 6.0, "centre_eV": -13.76, "lower_mark_eV": -14.0, "upper_mark_eV": -13.6}, "Si 3p": {"electrons_per_atom": 4.4, "centre_eV": -0.83, "lower_mark_eV": -1.8, "upper_mark_eV": -0.3}}, "shares_within_0.3_eV_of_the_valence_band_top_percent": {"Si 3p": 66, "Ca 3d": 16, "Ba 5d": 12, "the rest": 6}, "shares_within_0.3_eV_of_the_conduction_band_bottom_percent": {"Ba 5d": 56, "Ca 3d": 20, "Si 3p": 12, "the rest": 11}, "shares_of_the_highest_filled_state_percent": {"Si 3p": 85, "Ca 3d": 6, "Ba 5d": 3, "the rest": 6}, "shares_of_the_lowest_empty_state_percent": {"Ba 5d": 58, "Ca 3d": 20, "Si 3p": 8, "the rest": 14}}, "ground_state": {"method": "r²SCAN", "program": "our DFT code", "energy_above_hull_meV_per_atom": 0, "magnetic_order": "none"}, "notes_on_the_results": {"notes": ["The highest energy at which Ba 5p holds most of the states is −13.55 eV, and the next band begins 6.65 eV above that.", "The remaining notes are on the crystal's structure and ground state.", "In r²SCAN, a gap as narrow as this crystal's is often half the real one, or less."]}, "run_times": {"this_property": ["Our DFT code, r²SCAN single point with density of states, 2 runs (12 atoms, 96 k-points, 462-point k-mesh for the density of states): 12 to 14 s each on 16 vCPUs (AMD EPYC).", "Of these, the runs added for the analysis of the shells used 3.7 vCPU-minutes.", "Of these, the runs added for the analysis of the band edges used 3.2 vCPU-minutes."]}}